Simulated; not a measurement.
{"formula": "Ga2TeSe4", "space_group": "I4/m", "property": "point defect", "of": {"defect": "Te vacancy"}, "method": {"name": "DD-RSH-CAM supercell at one k-point, with the atoms held where r²SCAN+rVV10 left them after a search in PBEsol, and corrected for its size", "program": "VASP 6.6.1, with our DFT code for the band gap and the permittivities, and pydefect 0.10.1 for the correction", "known_error": "Seven anion vacancies' levels were 0.2 eV from measured ones on average."}, "notes": ["Charges from +2 to −2 were calculated, in a supercell of 56 atoms whose images lie 12.4 Å apart. There, at one mean-value k-point, away from Γ, VASP relaxed 17 defect structures with PBEsol, and then, with r²SCAN+rVV10, the best at each charge that the defect held. A relaxation stops, often at its first step in the second functional, once it is predicted to gain under 4 meV more in the first or 8 meV in the second, and that gain is counted. One that runs out of steps may have up to 50 meV left. The size correction (after Kumagai and Oba) uses a static permittivity of 10 to 23 by axis.", "VASP then ran DD-RSH-CAM on three of the defect's structures and on the perfect cell, with the atoms held. Those are the states that were stable in r²SCAN or might become so, and the hybrid hasn't tested any other charge. The valence-band top is the perfect cell's highest level, moved by r²SCAN's step from its k-point to the true top, and the gap of 2.3 eV is DD-RSH-CAM's by our DFT code. These values leave out spin–orbit coupling, which hardly changes the ground state's gap. DD-RSH-CAM's share of exact exchange falls from 100% at short range to 11% at long range, which is the inverse of the crystal's electronic permittivity, and is half way between at 0.4 Å.", "Only the nearest neighbours are listed, so longer bonds may be left out.", "The remaining notes are on the crystal's structure and ground state.", "The gap in r²SCAN+rVV10 is typically 20 to 30% too narrow, by our tests."], "caution": "Some of these results are doubtful; see the notes after them.", "structure": {"cell": {"a": 7.509, "c": 6.402}, "sites": [["Ga", "4d", 0, 0.5, 0.25], ["Te", "2a", 0, 0, 0], ["Se", "8h", 0.1769, 0.3329, 0]], "relaxed_in": "r²SCAN+rVV10", "starting_structure": "a calculated one, made by putting other elements into a structure from the Materials Project or the Crystallography Open Database and relaxing it with the learned potential PET-OMat"}, "values": {"host_band_gap_eV": 2.3, "stable_charges": null, "transition_levels": [{"charges": "+1/0", "above_valence_band_eV": null, "below_conduction_band_eV": null}, {"charges": "0/-2", "above_valence_band_eV": null, "below_conduction_band_eV": null}]}, "ground_state": {"method": "r²SCAN+rVV10", "program": "our DFT code", "energy_above_hull_meV_per_atom": 0, "magnetic_order": "none"}, "notes_on_the_results": {"notes": ["The study in r²SCAN has these doubts. A separate search, for the crystal's doping limits, found this defect lower, with a formation energy at the valence-band top of 2.20 eV at a charge of −1. So which charges are stable isn't settled, nor is any level or energy that this undercuts. Whether a charge more positive than −1 is stable isn't known, since that turns on an energy that this method can't give. The hybrid ran only on its structures, so a level beside a charge of 0, −1 and −2 isn't settled here either.", "As the Fermi level rises through the gap, the defect's charge seems to go from +1 to 0, then −2. (+1/0) isn't settled, and came out 0.12 eV above the valence-band top and 2.18 eV below the conduction-band bottom. (0/−2) isn't settled: at a charge of −1, its hole might trap itself in so polar a crystal, and no distortion that would trap it was calculated. Whatever that state's energy, the charges 0 and −2 cross 0.63 eV above the valence-band top and 1.67 eV below the conduction-band bottom. The charge of 0 may not be stable at all, since the state at a charge of −1 may lie lower.", "Counting from the valence-band top, the study from r²SCAN+rVV10's energies, in HSE06's gap of 2.2 eV, has (0/−2) unsettled at 0.43 eV. Not all of that study's levels are settled.", "At a charge of 0, one Se atom nearby moves 1.7 Å towards the site, and then has 1 Se at 2.46 Å and 2 Ga at 2.57 Å. At a charge of +1, with one unpaired electron and 50% of the atoms' spin on one Te, one Se atom nearby moves 1.6 Å towards the site, and then has 1 Se at 2.45 Å and 2 Ga at 2.57 Å. At a charge of −2, its 4 nearest Se (at first 2.83 Å away) move by under 0.05 Å on average."]}, "run_times": {"this_property": ["Our DFT code, r²SCAN DFPT permittivity and Born charges with their ground state (7 atoms, 96 k-points, further k-points of its own for the field's response): 13 s on 16 vCPUs (AMD EPYC).", "Our DFT code, RPA@r²SCAN dielectric matrix at one q-point with its ground state (7 atoms, 3 k-points, 753 empty bands, 150 eV screening cutoff): 17 s on 16 vCPUs (Intel Xeon).", "Our DFT code, DD-RSH-CAM single point (7 atoms, 45 k-points): 4.8 min on 16 vCPUs (Intel Xeon).", "Our DFT code, DD-RSH-CAM's screened stand-in single point with band energies (7 atoms, 45 k-points, bands at 8 k-points): 5.2 min on 16 vCPUs (Intel Xeon).", "Our DFT code, r²SCAN single point, 2 runs (7 atoms): 6 s (45 k-points) and 11 s (6×6×6 k-mesh) on 4 vCPUs (AMD EPYC).", "Our DFT code, r²SCAN single point with band energies, 3 runs (7 atoms, 45 k-points): from 6 s to 9 s (both of those: bands at 45 k-points) on 4 vCPUs (AMD EPYC), summing to 24 s.", "Our DFT code, HSE06 single point with band energies (7 atoms, 45 k-points, bands at 8 k-points): 3.1 min on 16 vCPUs (Intel Xeon).", "Our DFT code, r²SCAN single point with band energies (7 atoms, 108 k-points, bands at 4 k-points): 7 s on 4 vCPUs (Intel Xeon).", "Our DFT code, r²SCAN DFPT Γ-point phonons, permittivity and Born charges with their ground state (7 atoms, 96 k-points, further k-points of its own for the field's response): 39 s on 16 vCPUs (Intel Xeon).", "pydefect, finite-size charge corrections, 20 runs: 2 to 3 s each on 4 vCPUs, summing to 43 s.", "Its runs, timed or not, include those on the perfect crystal, and the semilocal search for the defect's structures."]}}